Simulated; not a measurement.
{"film": "organosilicate glass (SiCOH) with two methyl groups to three Si", "guest": "Ta", "charge": "+1", "method": "Plane-wave PAW DFT in our DFT code, at Γ, in fixed periodic cells with one added atom of the guest. Many starts were proposed by a learned potential, and r²SCAN found every structure here, with a cutoff of 330 eV, coarse grids and a held total spin. Energies are single points at those structures, with a free spin and the program's search for lower electronic states, in r²SCAN, r²SCAN+rVV10 and PBEsol at 570 eV, and in HSE06 and DD-PBE0 at 510 eV. (The cutoffs are smooth, and the program's warnings quote their upper ends, 10% higher.) Another method may prefer another site, spin or path than r²SCAN's. DD-PBE0 is PBE0 with 1/ε∞ of exact exchange, here 0.48. A full shell with a wide gap was tested for a magnetic state only in r²SCAN. There is no spin–orbit coupling, and no thermal or zero-point term. A cell's highest filled and lowest empty Kohn–Sham levels are given where they lie at the guest, shifted for its images, which can put them outside the gap.", "cells": "The film is modelled by 5 periodic cells, with no surface, which were chosen from 12 for a low energy and a wide gap. Each was built from chosen groups, with no dangling bond, by Wooten, Winer and Weaire's bond switching on our own rough springs, at a chosen 1.45 g/cm³, so its chemistry is assumed, and a deposited film has more defects. The learned potential PET-MAD-S 1.6 then relaxed each, with or without a brief anneal, and kept whichever of 50 or more local disturbances lowered it, and r²SCAN+rVV10 relaxed it to zero stress. This record uses 4 of them.", "check_against_measurements": "This film and charge haven't been checked. In the method's main check, which it missed, singly charged ions' barriers in SiO₂ and As₂Se₃ were about a quarter too low. Six looser comparisons were from 56% too low to 31% too high, and four disputed or doubtful measurements were missed by factors of 2 to 9.", "known_errors": "Cells' barriers scatter by a median 21% of their mean. A missed chain leaves a barrier too high, and a missed site too low. Searched twice as hard from another seed, 11 barriers under 2.8 eV moved by a mean of 7% (37% at worst). Higher ones are usually too high: 11 moved by a mean of 12% (39% at worst), mostly downwards. The RPA, at r²SCAN's structures, differed from 113 full shells' barriers by a mean of 4%, and VASP's r²SCAN from 14 barriers by 1%. In cells four times as large, 9 barriers at charge +1 moved by a mean of 1.4%, and 3 other saddles weren't found again. Real films have rarer and deeper traps, and other defects, than a few small cells do.", "film_alone": {"atoms_in_a_cell": {"Si": 27, "C": 18, "O": 45, "H": 54}, "density_g_per_cm3": 1.6, "r²SCAN_permittivity_at_Γ_as_a_median_of_three_cells": {"static": 3.08, "optical": 2.09}, "gap_at_Γ_eV": {"r²SCAN": 6.3, "r²SCAN+rVV10": 6.16, "PBEsol": 5.66, "HSE06": 7.13, "DD-PBE0": 9.95}}, "definitions": "A cell's barrier is the highest top on the lowest chain of hops found that takes the guest from its lowest site to a site at least 10 Å away, and counts from the lowest site. The search, in r²SCAN, pulled the guest from the low sites in many directions, ran elastic bands between some of them, converged the saddles that mattered, and relaxed to both sides of each. The other methods were run only at the first site and r²SCAN's one or two highest tops, so they can miss their own highest. It's that atom's own barrier, with no field and no other defect. The charge is the whole cell's, and the barrier has no correction for its images. The film's strain energy is that of its atoms as they stand, with the guest taken away, over the untouched film. Its lasting change compares the last site with the first, each emptied and relaxed. Two of the film's atoms count as bonded up to 0.33 Å over their covalent radii's sum, unless both are Si, Ge, B or P and they share two or more N, O or C neighbours. A bond is listed as broken or made only if their distance also changes by over 0.5 Å, and a metal's contacts with metals, Si or Ge aren't listed.", "this_charge's_mean_energy_over_the_stablest_at_mid-gap_eV": {"r²SCAN": 0.0, "HSE06": 0.0}, "mean_barrier_eV": {"r²SCAN": 5.37, "r²SCAN+rVV10": 5.3, "PBEsol": 5.01, "HSE06": 5.52, "DD-PBE0": 5.78}, "methods_spread_percent_of_r²SCAN's": 14, "methods_agree_on_the_cells'_order": true, "rates": {"about": "log₁₀ of the rate a second of such a move, from each method's mean barrier, with an assumed prefactor of 10¹³ a second, no field, and the film and the charge unchanged. An error of 0.2 eV is 1.5 powers of ten at 400 °C.", "100 °C": {"r²SCAN": -59.5, "r²SCAN+rVV10": -58.6, "PBEsol": -54.7, "HSE06": -61.6, "DD-PBE0": -65.1, "r²SCAN's_slowest_and_fastest_cells": [-69.1, -47.3]}, "400 °C": {"r²SCAN": -27.2, "r²SCAN+rVV10": -26.7, "PBEsol": -24.5, "HSE06": -28.3, "DD-PBE0": -30.3, "r²SCAN's_slowest_and_fastest_cells": [-32.5, -20.4]}}, "by_cell": {"cell 1": {"search": "844 pulls (355 of them drawing together atoms of the film that had lost a bond) and 15 bands met 697 sites and 33 converged saddles, in 58,266 force calls, of which the last 15,037 gained little or nothing. It had gone on from a lower site that was found after it first ended.", "barrier_eV": {"r²SCAN": 5.17, "r²SCAN+rVV10": 5.1, "PBEsol": 4.83, "HSE06": 5.35, "DD-PBE0": 5.79}, "r²SCAN": {"lowest_site": {"film's_bonds_changed": {"broken": {"Si–O": 2, "C–H": 3}, "made": {"Si–C": 1, "Si–H": 1, "C–H": 1}}, "neighbours_Å": "H 1.74, O 1.84, O 1.85, C 2.16, H 2.23, O 2.23", "guest's_Bader_charge_e": 2.65, "cell's_moment_μB": 0, "highest_filled_level": {"over_the_film's_valence_edge_eV": -0.72, "share_on_the_guest": 0.14}, "lowest_empty_level": {"over_the_film's_valence_edge_eV": 3.53, "share_on_the_guest": 0.55}, "film's_strain_energy_eV": 14.53}, "highest_top": {"distance_from_the_lowest_site_Å": 11.3, "film's_bonds_changed_since_then": {"broken": {"Si–O": 2, "Si–H": 1, "C–H": 1}, "made": {"Si–O": 2, "Si–H": 1, "C–H": 1}}, "guest's_Bader_charge_e": 2.59, "cell's_moment_μB": 0, "lowest_empty_level": {"over_the_film's_valence_edge_eV": 2.46, "share_on_the_guest": 0.61}, "film's_strain_energy_eV": 17.1}, "hops": [{"top_eV": 3.72, "top_is": "the highest point of a pull or a band, as no saddle converged", "neighbours_at_the_top_Å": "H 1.76, H 1.81, O 1.83, O 1.86", "neighbours_there_Å": "H 1.73, O 1.86, O 1.86, H 2.14, O 2.24, Si 2.48", "guest_moves_Å": 1.4, "film's_largest_move_Å": 2.0, "lesser_sites_passed": 1}, {"top_eV": 3.18, "top_is": "the highest point of a pull or a band, as no saddle converged", "neighbours_at_the_top_Å": "O 1.88, O 1.89, H 1.92, H 2.15, H 2.18, O 2.96", "next_site_eV": 0.82, "neighbours_there_Å": "H 1.71, O 1.83, O 1.86, C 2.15, O 2.24", "guest_moves_Å": 2.1, "film's_largest_move_Å": 1.8, "lesser_sites_passed": 2}, {"top_eV": 3.38, "top_is": "the highest point of a pull or a band, as no saddle converged", "neighbours_at_the_top_Å": "H 1.71, O 1.82, O 2.15, C 2.17, O 2.29, O 2.65", "next_site_eV": 1.16, "neighbours_there_Å": "H 1.71, H 1.71, O 1.85, O 2.21, C 2.26, O 2.38, O 2.43", "guest_moves_Å": 1.1, "film's_largest_move_Å": 2.2}, {"top_eV": 3.87, "neighbours_at_the_top_Å": "H 1.67, O 1.86, O 1.89, O 2.09, O 2.33, Si 2.44", "next_site_eV": 1.46, "neighbours_there_Å": "H 1.74, O 1.87, O 1.95, O 1.96, O 2.34, Si 2.59", "guest_moves_Å": 5.2, "film's_largest_move_Å": 6.7, "lesser_sites_passed": 11}, {"top_eV": 4.92, "top_is": "the highest point of a pull or a band, as no saddle converged", "neighbours_at_the_top_Å": "H 1.74, O 1.92, O 1.92, O 2.19, H 2.27, H 2.29, Si 2.60, O 2.94", "neighbours_there_Å": "H 1.75, O 1.88, O 1.90, C 2.07, H 2.26, O 2.37", "guest_moves_Å": 2.8, "film's_largest_move_Å": 3.2, "lesser_sites_passed": 3}, {"top_eV": 5.17, "next_site_eV": 3.41, "neighbours_there_Å": "H 1.74, O 1.83, C 1.93, O 2.20, O 2.29", "guest_moves_Å": 2.4, "film's_largest_move_Å": 2.1}], "film's_bonds_changed_at_the_end": {"broken": {"Si–O": 2, "Si–H": 1, "C–H": 2}, "made": {"Si–O": 2, "Si–H": 1, "C–H": 1, "O–H": 1}}, "lasting_change_in_the_film_eV": 1.67}}, "cell 2": {"search": "780 pulls (328 of them drawing together atoms of the film that had lost a bond) and 26 bands met 666 sites and 23 converged saddles, in 57,871 force calls, of which the last 5,796 gained little or nothing. It had gone on from a lower site that was found after it first ended.", "barrier_eV": {"r²SCAN": 4.46, "r²SCAN+rVV10": 4.38, "PBEsol": 4.15, "HSE06": 4.59, "DD-PBE0": 4.83}, "r²SCAN": {"lowest_site": {"film's_bonds_changed": {"broken": {"Si–O": 2, "C–H": 5}, "made": {"Si–H": 1, "Si–C": 1, "C–H": 3}}, "neighbours_Å": "H 1.74, O 1.87, O 1.88, C 2.10, H 2.28, O 2.32", "guest's_Bader_charge_e": 2.64, "cell's_moment_μB": 0, "lowest_empty_level": {"over_the_film's_valence_edge_eV": 3.01, "share_on_the_guest": 0.56}, "film's_strain_energy_eV": 14.73, "atoms_within_3.6_Å_of_the_guest_xyz": "H 0.87 -1.39 -0.57; O 1.40 1.21 -0.26; O -1.31 -1.05 0.84; C -1.13 0.34 -1.73; H -1.44 1.65 0.64; O 0.16 0.79 2.17; H -2.17 0.61 -1.50; H -0.70 1.13 -2.36; H 2.59 -0.77 0.99; Si -1.19 1.79 2.12; H 1.58 -1.98 1.83; C 2.24 -1.13 1.96; Si -1.24 -1.27 -2.69; Si 1.58 0.24 3.00; Si -1.86 -2.34 1.67; Si 2.25 2.58 -0.60; O -1.92 -2.38 -1.73; O 0.26 -1.71 -3.09"}, "highest_top": {"distance_from_the_lowest_site_Å": 2.5, "film's_bonds_changed_since_then": {"broken": {"Si–H": 1, "Si–C": 1, "C–H": 1}, "made": {"Si–O": 2, "C–H": 1}}, "neighbours_Å": "H 1.71, H 1.74, C 1.88, H 1.97, O 2.23, O 2.28, O 2.48, O 2.58", "guest's_Bader_charge_e": 2.17, "cell's_moment_μB": 0, "highest_filled_level": {"over_the_film's_valence_edge_eV": 0.62, "share_on_the_guest": 0.21}, "lowest_empty_level": {"over_the_film's_valence_edge_eV": 3.94, "share_on_the_guest": 0.55}, "film's_strain_energy_eV": 14.12}, "hops": [{"top_eV": 2.65, "neighbours_at_the_top_Å": "H 1.74, H 1.78, H 1.80, O 1.81, C 2.17, O 2.25", "next_site_eV": 0.04, "neighbours_there_Å": "H 1.72, H 1.74, O 1.83, C 2.13, O 2.26, O 2.42, O 2.92", "guest_moves_Å": 1.4, "film's_largest_move_Å": 2.5, "lesser_sites_passed": 4}, {"top_eV": 4.46, "top_is": "the highest point of a pull or a band, as no saddle converged", "neighbours_at_the_top_Å": "H 1.71, H 1.74, C 1.88, H 1.97, O 2.23, O 2.28, O 2.48, O 2.58", "next_site_eV": 1.63, "neighbours_there_Å": "H 1.74, H 1.74, C 1.85, H 1.99, O 2.22, O 2.29, O 2.43", "guest_moves_Å": 3.2, "film's_largest_move_Å": 4.6}, {"top_eV": 4.24, "top_is": "the highest point of a pull or a band, as no saddle converged", "neighbours_at_the_top_Å": "H 1.73, H 1.82, C 1.93, H 2.01, H 2.14, O 2.32, O 2.48", "next_site_eV": 2.29, "neighbours_there_Å": "H 1.71, H 1.74, C 2.08, C 2.11, H 2.17, H 2.52, O 2.56, O 2.65", "guest_moves_Å": 5.8, "film's_largest_move_Å": 6.6, "lesser_sites_passed": 5}, {"top_eV": 3.75, "top_is": "the highest point of a pull or a band, as no saddle converged", "neighbours_at_the_top_Å": "H 1.73, H 1.80, C 2.03, H 2.07, H 2.26, O 2.41, O 2.95", "next_site_eV": 1.93, "neighbours_there_Å": "H 1.71, H 1.74, C 2.07, C 2.11, H 2.40, O 2.40, O 2.46", "guest_moves_Å": 0.7, "film's_largest_move_Å": 2.4, "lesser_sites_passed": 1}, {"top_eV": 3.51, "top_is": "the highest point of a pull or a band, as no saddle converged", "neighbours_at_the_top_Å": "H 1.75, C 2.03, O 2.08, H 2.13", "next_site_eV": 1.94, "neighbours_there_Å": "H 1.72, H 1.73, C 2.09, C 2.12, O 2.16, O 2.57", "guest_moves_Å": 1.6, "film's_largest_move_Å": 3.5, "lesser_sites_passed": 2}, {"top_eV": 3.65, "top_is": "the highest point of a pull or a band, as no saddle converged", "neighbours_at_the_top_Å": "H 1.72, H 2.08, C 2.10, O 2.12, H 2.29, O 2.33", "next_site_eV": 2.17, "neighbours_there_Å": "H 1.73, H 1.75, C 2.08, O 2.12, C 2.14, O 2.42", "guest_moves_Å": 2.4, "film's_largest_move_Å": 6.2, "lesser_sites_passed": 2}], "film's_bonds_changed_at_the_end": {"broken": {"Si–H": 1, "Si–C": 1, "C–H": 4}, "made": {"Si–O": 2, "C–H": 4}}, "lasting_change_in_the_film_eV": -4.29}}, "cell 3": {"search": "183 pulls (46 of them drawing together atoms of the film that had lost a bond) and 4 bands met 182 sites and 4 converged saddles, in 12,203 force calls, of which the last 7,830 gained little or nothing.", "barrier_eV": {"r²SCAN+rVV10": 6.06, "PBEsol": 5.74, "HSE06": 6.37, "DD-PBE0": 6.69}, "r²SCAN": {"lowest_site": {"film's_bonds_changed": {"broken": {"C–H": 2}}, "neighbours_Å": "H 1.72, H 1.74, C 2.07, C 2.14, O 2.18, O 2.30", "guest's_Bader_charge_e": 2.29, "cell's_moment_μB": 0, "highest_filled_level": {"over_the_film's_valence_edge_eV": -0.46, "share_on_the_guest": 0.19}, "lowest_empty_level": {"over_the_film's_valence_edge_eV": 3.27, "share_on_the_guest": 0.59}, "film's_strain_energy_eV": 10.13, "atoms_within_3.6_Å_of_the_guest_xyz": "H 0.80 -0.17 -1.52; H -0.96 0.57 -1.33; C -1.64 -1.19 0.41; C -0.11 2.07 0.51; O 1.71 -1.27 0.47; O 0.85 0.27 2.12; H -1.34 -1.77 1.30; H 0.75 2.50 -0.03; H -1.76 -1.89 -0.43; H -1.01 2.61 0.22; Si 0.25 1.85 2.29; Si 2.13 -0.77 2.05; Si -3.25 -0.37 0.81; Si 2.61 -2.24 -0.56; O -3.01 1.07 1.54"}, "highest_top": {"distance_from_the_lowest_site_Å": 6.1, "film's_bonds_changed_since_then": {"broken": {"C–H": 4}, "made": {"C–H": 3, "H–H": 1}}, "neighbours_Å": "H 1.74, H 1.80, C 2.10, O 2.24, H 2.43, H 2.55, C 2.91", "guest's_Bader_charge_e": 2.01, "cell's_moment_μB": 0.0, "guest's_Hirshfeld_moment_μB": 0.51, "highest_filled_level": {"over_the_film's_valence_edge_eV": 0.54, "share_on_the_guest": 0.17}, "lowest_empty_level": {"over_the_film's_valence_edge_eV": 1.84, "share_on_the_guest": 0.57}, "film's_strain_energy_eV": 11.8}, "hops": [{"top_eV": 1.59, "neighbours_at_the_top_Å": "H 1.74, H 1.83, H 1.86, C 1.92, C 2.15, O 2.23, O 2.37", "next_site_eV": 0.06, "neighbours_there_Å": "H 1.74, H 1.74, C 2.05, C 2.12, O 2.16, O 2.32", "guest_moves_Å": 0.4, "film's_largest_move_Å": 1.0}, {"top_eV": 4.16, "top_is": "the highest point of a pull or a band, as no saddle converged", "neighbours_at_the_top_Å": "H 1.71, H 1.72, O 1.95, C 2.11, H 2.19, H 2.31, O 2.44", "next_site_eV": 0.35, "neighbours_there_Å": "H 1.74, H 1.75, C 2.10, C 2.10, O 2.22, O 2.33", "guest_moves_Å": 1.9, "film's_largest_move_Å": 4.7, "lesser_sites_passed": 4}, {"top_eV": 4.97, "top_is": "the highest point of a pull or a band, as no saddle converged", "neighbours_at_the_top_Å": "H 1.72, H 1.72, O 2.09, C 2.18, C 2.74", "neighbours_there_Å": "H 1.74, H 1.74, C 1.89, O 2.09, O 2.41, O 2.91", "guest_moves_Å": 2.9, "film's_largest_move_Å": 3.3}, {"top_eV": 5.27, "top_is": "the highest point of a pull or a band, as no saddle converged", "neighbours_at_the_top_Å": "H 1.75, H 1.89, C 1.93, C 2.13, C 2.44", "next_site_eV": 1.12, "neighbours_there_Å": "H 1.73, C 2.05, C 2.05, C 2.07", "guest_moves_Å": 2.0, "film's_largest_move_Å": 4.9, "lesser_sites_passed": 3}, {"top_is": "the highest point of a pull or a band, as no saddle converged", "neighbours_at_the_top_Å": "H 1.74, H 1.80, C 2.10, O 2.24, H 2.43, H 2.55, C 2.91", "next_site_eV": 1.63, "neighbours_there_Å": "H 1.69, H 1.74, H 1.74, C 2.08, O 2.26, O 2.32, O 2.40, O 2.89", "guest_moves_Å": 5.5, "film's_largest_move_Å": 5.8, "lesser_sites_passed": 3}, {"top_eV": 3.03, "top_is": "the highest point of a pull or a band, as no saddle converged", "neighbours_at_the_top_Å": "H 1.71, H 1.72, H 1.74, C 2.01, O 2.05", "next_site_eV": 2.21, "neighbours_there_Å": "H 1.73, H 1.74, H 1.76, C 2.08, O 2.12, O 2.24, H 2.35", "guest_moves_Å": 2.2, "film's_largest_move_Å": 3.0}], "film's_bonds_changed_at_the_end": {"broken": {"C–H": 5}, "made": {"C–H": 4, "C–C": 1}}, "lasting_change_in_the_film_eV": 0.75}}, "cell 4": {"search": "178 pulls (49 of them drawing together atoms of the film that had lost a bond) and 3 bands met 184 sites and 6 converged saddles, in 12,680 force calls, of which the last 8,767 gained little or nothing.", "barrier_eV": {"r²SCAN": 5.75, "r²SCAN+rVV10": 5.67, "PBEsol": 5.31, "HSE06": 5.78, "DD-PBE0": 5.8}, "r²SCAN": {"lowest_site": {"film's_bonds_changed": {"broken": {"C–H": 2}}, "neighbours_Å": "H 1.73, H 1.73, C 2.13, C 2.14, O 2.23, O 2.34", "guest's_Bader_charge_e": 2.33, "cell's_moment_μB": 0, "highest_filled_level": {"over_the_film's_valence_edge_eV": -0.69, "share_on_the_guest": 0.16}, "lowest_empty_level": {"over_the_film's_valence_edge_eV": 2.96, "share_on_the_guest": 0.57}, "film's_strain_energy_eV": 10.47}, "highest_top": {"distance_from_the_lowest_site_Å": 10.5, "film's_bonds_changed_since_then": {"broken": {"C–H": 2}, "made": {"C–H": 3}}, "neighbours_Å": "H 1.76, O 2.03, C 2.20, O 2.29, H 2.58, O 2.64", "guest's_Bader_charge_e": 1.71, "cell's_moment_μB": 0.0, "guest's_Hirshfeld_moment_μB": 0.09, "highest_filled_level": {"over_the_film's_valence_edge_eV": 1.77, "share_on_the_guest": 0.61}, "lowest_empty_level": {"over_the_film's_valence_edge_eV": 3.06, "share_on_the_guest": 0.56}, "film's_strain_energy_eV": 9.54, "atoms_within_3.6_Å_of_the_guest_xyz": "H 1.42 -0.61 -0.85; O -1.24 0.34 -1.57; C 1.26 1.31 1.24; O -0.88 2.11 0.07; H -0.11 -2.48 0.69; Si -0.62 1.96 -1.58; O -1.07 0.71 2.31; Si -0.33 2.07 1.68; H 1.69 0.65 2.01; H 2.06 1.90 0.76; H -2.84 0.69 0.43; H 1.09 -1.97 1.96; C 0.39 -2.75 1.65; O -2.19 -2.03 -1.32; H 1.85 1.95 -1.88; Si -2.33 -0.74 -2.30; C -3.26 -0.16 0.97; H -3.26 -1.05 0.34; C 0.98 2.24 -2.47; Si -2.34 -0.41 2.61"}, "hops": [{"top_is": "the highest point of a pull or a band, as no saddle converged", "neighbours_at_the_top_Å": "H 1.71, H 1.76, O 2.13, C 2.20, O 2.29, O 2.64", "neighbours_there_Å": "H 1.74, H 1.75, C 1.92, O 2.18, O 2.19, H 2.58", "guest_moves_Å": 5.9, "film's_largest_move_Å": 4.4, "lesser_sites_passed": 3}, {"neighbours_at_the_top_Å": "H 1.72, H 1.72, C 1.96, O 2.24, O 2.30, O 2.40, O 2.48", "guest_moves_Å": 4.3, "film's_largest_move_Å": 5.9, "lesser_sites_passed": 8}, {"top_is": "the highest point of a pull or a band, as no saddle converged", "neighbours_at_the_top_Å": "O 2.12, O 2.15, O 2.36, H 2.39, H 2.53, O 2.62", "neighbours_there_Å": "H 1.73, H 1.74, C 2.13, C 2.24, O 2.26, O 2.28, O 2.33, O 2.59", "guest_moves_Å": 0.4, "film's_largest_move_Å": 3.7, "lesser_sites_passed": 1}, {"top_is": "the highest point of a pull or a band, as no saddle converged", "neighbours_at_the_top_Å": "H 2.03, O 2.15, O 2.16, O 2.29, H 2.31, O 2.37", "neighbours_there_Å": "O 1.83, O 2.18, O 2.20, O 2.21, Si 2.46", "guest_moves_Å": 1.4, "film's_largest_move_Å": 4.1, "lesser_sites_passed": 1}, {"top_is": "the highest point of a pull or a band, as no saddle converged", "neighbours_at_the_top_Å": "O 2.13, O 2.15, O 2.20, O 2.29, Si 2.47", "neighbours_there_Å": "H 1.74, O 1.81, O 2.15, C 2.19, O 2.54, Si 2.70, O 2.88", "guest_moves_Å": 1.2, "film's_largest_move_Å": 2.7, "lesser_sites_passed": 1}, {"top_is": "the highest point of a pull or a band, as no saddle converged", "neighbours_at_the_top_Å": "H 1.76, O 2.03, C 2.20, O 2.29, H 2.58, O 2.64", "neighbours_there_Å": "H 1.72, H 1.73, O 2.11, C 2.14, C 2.18, O 2.26, O 2.85", "guest_moves_Å": 1.4, "film's_largest_move_Å": 2.8, "lesser_sites_passed": 1}], "film's_bonds_changed_at_the_end": {"broken": {"C–H": 3}, "made": {"C–H": 3}}, "lasting_change_in_the_film_eV": -3.68}}}, "doubts": ["Some of these results are doubtful; see the notes after them."], "notes_on_the_results": {"doubts": ["In cell 1 the guest leaves the film damaged, so a lower way probably exists, which may be a collective one.", "The highest top in cell 2 is the highest point of a pull or a band, as no saddle converged, so it's rough.", "At the highest top in cell 3, the state in r²SCAN, r²SCAN+rVV10, HSE06 and DD-PBE0 has opposite spins on different atoms, but the structure was found without spin.", "The highest top in cell 3 is the highest point of a pull or a band, as no saddle converged, so it's rough.", "The highest top in cell 4 is the highest point of a pull or a band, as no saddle converged, so it's rough."]}, "run_times": ["further relaxations at one charge, in r²SCAN at the searches' cutoff, in our DFT code, 4 runs (145 atoms): 173 to 190 s each on one H100.", "a stretch of the search for hops, in r²SCAN at the searches' cutoff, in our DFT code, 14 runs (145 atoms): 287 to 4,227 s each on one H100.", "searches for saddles and their ends with a learned potential, and not DFT, 12 runs (145 atoms): 618 to 1,592 s each on one shared H100.", "relaxations of the film with the guest taken out, in r²SCAN at the searches' cutoff, in our DFT code, 6 runs (144 atoms): 375 to 820 s each on 4 vCPUs (AMD EPYC 9755).", "single points in r²SCAN, with the search for lower states, in our DFT code, 18 runs (144 to 145 atoms): 119 to 2,101 s each on 8 vCPUs (AMD EPYC 9755).", "single points in r²SCAN, then r²SCAN+rVV10, then PBEsol, with the search for lower states, in our DFT code, 8 runs (145 atoms): 198 to 694 s each on 8 vCPUs (AMD EPYC 9755).", "single points in HSE06, then DD-PBE0, with the search for lower states, in our DFT code, 8 runs (145 atoms): 32 to 88 s each on one H100."]}